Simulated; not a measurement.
{"formula": "NiMnV2O7", "space_group": "C2", "property": "magnetic ground state among collinear orders", "method": {"name": "r²SCAN+U (U = 2.4 eV on Ni, 1.7 eV on Mn and 1 eV on V)", "program": "dft", "known_error": "On oxides and halides with a U in our tests, it told rightly whether a magnet has a net moment or is an antiferromagnet in 158 of 184, missed measured ordered moments by 0.3 μB on average, and gave an order to 10 of 11 that really have none. Its competing phases and elements may have used any of our builds. Put on one zero, their energies agreed within 0.13 meV per atom in nine of ten, but about one magnetic run in fifty ended in another state."}, "notes": ["The moments are spins alone, and a site's is that within a sphere whose radius is about 0.4 of its atom's shortest bond.", "A label such as O2 counts that element's sites, in the structure's order.", "In our tests on oxides, the gap in r²SCAN with a U missed measured ones by 0.5 eV on average, and was about as often too wide as too narrow."], "caution": "Some of these results are doubtful; see the notes after them.", "structure": {"cell": {"a": 6.437, "b": 8.61, "c": 4.966, "beta": 102.45}, "sites": [["Ni", "2a", 0, 0, 0], ["Mn", "2a", 0, 0.371, 0], ["V", "4c", 0.2407, 0.6738, 0.399], ["O", "2b", 0, 0.6416, 0.5], ["O", "4c", 0.0843, 0.1835, 0.2786], ["O", "4c", 0.2084, 0.8427, 0.2259], ["O", "4c", 0.2543, 0.0146, 0.8092]], "relaxed_in": "r²SCAN+U (U = 2.4 eV on Ni, 1.7 eV on Mn and 1 eV on V)", "starting_structure": "a calculated one from the Open Quantum Materials Database"}, "values": {"magnetic_order": "antiferromagnetic", "kind_of_order_is_decided_in_this_method": true, "net_moment_μB_per_formula_unit": 0.0, "site_moments_μB": {"Ni": [1.7, -1.7], "Mn": [4.1, -4.1], "V": [0.06, -0.06], "O2": [0.03, -0.03]}, "list_of_orders": [{"order": "the ground state's order (spins opposed in none of the Mn–Ni pairs at 3.19 Å, none at 3.40 Å, all of the Ni–Ni pairs at 4.97 Å and 2/3 of the Mn–Ni pairs at 5.42 Å)", "energy_meV_per_magnetic_atom": -0.6}, {"order": "parallel spins", "energy_meV_per_magnetic_atom": 0}, {"order": "spins opposed in none of the Mn–Ni pairs at 3.19 Å, half at 3.40 Å, none of the Ni–Ni pairs at 4.97 Å and 2/3 of the Mn–Ni pairs at 5.42 Å", "energy_meV_per_magnetic_atom": 1.4}, {"order": "spins opposed in all of the Mn–Ni pairs at 3.19 Å, none at 3.40 Å, all of the Ni–Ni pairs at 4.97 Å and all of the Mn–Ni pairs at 5.42 Å", "energy_meV_per_magnetic_atom": 2.3}, {"order": "Mn opposed to Ni (spins opposed in all of the Mn–Ni pairs at 3.19 Å, all at 3.40 Å, none of the Ni–Ni pairs at 4.97 Å and all of the Mn–Ni pairs at 5.42 Å)", "energy_meV_per_magnetic_atom": 2.8}]}, "ground_state": {"method": "r²SCAN+U", "program": "dft", "energy_above_hull_meV_per_atom": 24}, "notes_on_the_results": {"notes": ["By their coarse meshes of k-points, the list's energies can be several meV off.", "Spins are parallel out to 3.40 Å, and opposed in all of the Mn–Mn pairs at 4.97 Å and in all of the Ni–Ni pairs at 4.97 Å. The spins form alternating (001) layers, 4.8 Å apart.", "This is the lowest state found from 13 collinear starts. The list's distances and energies, per Ni or Mn atom, are from rougher runs with fewer k-points, on the structure relaxed from parallel spins. With the full k-points, and relaxed only where that promised a gain, this state lies 0.6 meV per Ni or Mn atom below parallel spins. Relaxing this order promised next to no gain, so its structure is the one to which the parallel start relaxed. The list leaves out further states, from +2.0 up."]}}